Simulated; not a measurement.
{"fragment": "COOH", "formula": "CHO2", "covered_by": "dmbd*, 2 in the cell, or 1.3 a nm²", "abbreviations": {"dmbd": "2,3-dimethylbutadiene, C6H10"}, "face": "Ru(0001)", "about": "Part of a network of reactions for the thermal atomic layer deposition of Ru on itself. The slab was cut from the crystal at rev-vdW-DF2's lattice (a = 2.711, c = 4.276 Å), and is 6.4 Å thick, with its lowest 50% of atoms held. In rev-vdW-DF2's tests of this slab with Cl, CO and an adatom, a finer k-mesh than the energies' moved an energy of adsorption by up to 0.01 eV (0.5%), a wider cell (where the site was the same) by 0.01 eV (0.6%), and more held layers by 0.07 eV (3.3%), where the percentages are of those energies' mean size.", "method": "Plane-wave PAW DFT in our DFT code. rev-vdW-DF2 made the structures and vibrations, from starts that learned potentials proposed, and r²SCAN+rVV10, optB88-vdW and RPBE are single points on those structures. optB88-vdW is close kin to rev-vdW-DF2, so their agreement shows little. RPBE has no dispersion, so it binds large fragments too weakly, to the slab and to each other. A star marks what is adsorbed. Energies are electronic, with no zero-point energy unless they say so. PET-MAD ran with D3 dispersion. The slab is Ru100, with its lowest 50 atoms held, in a cell of 1.59 nm² by 25 Å, with a dipole correction. Its k-mesh is 2×2 shifted for structures and 3×3 shifted for energies, which are extrapolated from a Gaussian smearing of 0.2 eV. Each energy had a search for lower electronic states. rev-vdW-DF2's also tested for a magnet, and the other methods have spin only where it found one. In a bond or a structure the slab's atoms are marked (s) and the layer's (l), and z is from the slab's highest atom under the layer alone. Atoms count as bonded within 1.22 times the sum of their covalent radii plus 0.1 Å, and hollows of different stacking aren't told apart. Wavenumbers are with the slab held still, so by the reduced mass the stretch of a bond to one of its atoms is too low, by up to about half where that atom is much the lighter. The layer is held still too, so the stretch of a heavy atom's bond to one of its light atoms can be several times too low. The layer's copies are spectators, and whatever the equation names is added to them. Every structure has that same count, which stay whole on the slab but are arranged anew, and its energy is taken against the layer alone, as its own search arranged it, which needn't be the lowest way. What is added can squeeze the spectators into the rest of a small cell, which can cost more than on a wide face at this coverage. Only a metal atom that is added, bare or in a complex, may bond to spectators, and not if one of its ligands is their like. Any other bond to one counts as another species, and so as another step. Whether such a layer would form, or last at a process's temperature, isn't tested here.", "the_layer_alone_in_rev-vdW-DF2": {"copies_by_their_bonds": {"C to 1 Ru (×2); C to 2 Ru; C to 3 Ru; H to 1 Ru (×2)": 1, "C to 1 Ru (×3); C to 3 Ru": 1}}, "known_errors": ["Against 9 binding energies of H, O and small molecules on Ru, Rh and Ir, derived from measurements, the mean absolute error was 0.33 eV (29% of the mean size) in rev-vdW-DF2, 0.49 (43%) in r²SCAN+rVV10, 0.33 (29%) in optB88-vdW and 0.29 (25%) in RPBE. In rev-vdW-DF2, all of them were too strong. RPBE's error is mostly that of NH₃ and two alkanes, which it binds too weakly or not at all. In rev-vdW-DF2, 7 differences between them of over 0.2 eV (0.61 on average) were 25% off, and 100% had the right sign. So rev-vdW-DF2 missed our pass mark (0.2 eV and 25%, with differences under 50% off and 85% right in sign). Trends between faces are barely tested. No measured case had a halogen, a precursor or a large ligand, or was on Mo or a compound.", "That check is of clean faces. Among spectators only two values were checked, water's binding among O on Ru and CO's barrier to burning among O on Rh (with 0.44 of a layer, against the measured 0.5), and the mean absolute error was 0.18 eV (20% of the mean size) in rev-vdW-DF2, 0.33 (37%) in r²SCAN+rVV10, 0.18 (21%) in optB88-vdW and 0.27 (30%) in RPBE. These are too few for a pass.", "A lower arrangement may exist. A fragment that is no step's reactant has seldom had such a start.", "Of 161 random states and tops on covered faces, a search twice as long from another seed found one lower by over 0.1 eV for 29 (18%), by 1.12 eV at most, and only a higher one for 25. It found one for 1 of the 2 that had none.", "In 14 random cases with no spin in the narrower cells, VASP's r²SCAN+rVV10 gave the saddles' heights over their two ends within 0.008 eV of this program's on average (1.0% of their mean size), and 0.04 eV at worst."], "search": "The learned potential PET-MAD relaxed 73 starts, and then 32 changes to the lowest. Some were set aside, as a spectator broke up (5 starts); it broke up (2 starts); it bonded to a spectator (1 start). Another learned potential relaxed the lowest again. DFT relaxed 4 of the proposed structures.", "reaction": "2 H2O(g) + CH4(g) → COOH* + 3.5 H2(g)", "its_energy_eV": {"covered": {"rev-vdW-DF2": 0.79, "r²SCAN+rVV10": 0.85, "optB88-vdW": 0.74, "RPBE": 1.85, "range": "1.11 eV, 105% of their mean size (0.11 eV without RPBE)", "signs": "agree"}, "clean": {"rev-vdW-DF2": 1.01, "r²SCAN+rVV10": 1.11, "optB88-vdW": 0.96, "RPBE": 1.88}}, "rise_from_the_clean_face_eV": {"rev-vdW-DF2": -0.22, "r²SCAN+rVV10": -0.26, "optB88-vdW": -0.22, "RPBE": -0.02, "range": "0.24 eV, 133% of their mean size (0.04 eV without RPBE)", "signs": "too near zero to tell"}, "in_rev-vdW-DF2": {"bonded": "O to 1 Ru; C to 1 Ru", "bonded_on_the_clean_face": "O to 1 Ru; C to 1 Ru", "bonds_to_the_slab_Å": {"O1–Ru(s)": [2.18], "C2–Ru(s)": [2.02]}, "own_bonds_Å": {"O1–C2": 1.27, "C2–O3": 1.35, "O3–H4": 0.98}, "bader_charge_e": -0.48, "bader_charges_e": {"O1": -1.12, "C2": 1.17, "O3": -1.09, "H4": 0.56}, "work_function_eV": {"the_layer_alone": 4.05, "with_it": 4.14}, "wavenumbers_cm-1": "54 148 153 257 348 481 602 693 1101 1213 1410 3521", "to_the_nearest_spectators_Å": ["O1–H(l) 2.24", "O1–H(l) 2.78"], "structure_Å": "O1 0.00 0.00 1.98; C2 -1.26 0.02 1.81; O3 -1.98 -0.01 2.95; H4 -2.92 0.00 2.68; Ru(s) 0.61 0.06 -0.11; Ru(s) -2.06 0.07 -0.04; H(l) 2.14 0.06 2.64; H(l) 0.00 -2.77 2.19"}, "notes": ["Some of the clean face's values are from a cell of another width."], "run_times": ["a search for a fragment's layers with the learned potential PET-MAD (212 atoms): 4,407 s on 16 vCPUs (AMD EPYC).", "anneals by molecular dynamics, and relaxations with a learned potential, and not DFT (132 atoms): 113 s on one shared H100.", "relaxations with a learned potential, and not DFT, 2 runs (132 to 136 atoms): 1 to 2 s each on one shared H100.", "rev-vdW-DF2 relaxation of a slab in our DFT code, 8 runs (132 to 136 atoms): 158 to 423 s each on 16 vCPUs (AMD EPYC, Intel Xeon).", "a run of our DFT code that needed more memory (132 atoms): 815 s on 16 vCPUs (AMD EPYC).", "rev-vdW-DF2 single point on a slab in our DFT code, with a search for lower electronic states (132 atoms): 463 s on 32 vCPUs (AMD EPYC).", "a search for a fragment's poses with the learned potential PET-MAD (104 atoms): 451 s on 16 vCPUs (AMD EPYC).", "a search for a fragment's poses among spectators with the learned potential PET-MAD (136 atoms): 527 s on 16 vCPUs (AMD EPYC).", "r²SCAN+rVV10 single point on a slab in our DFT code, with a search for lower electronic states, 2 runs (132 to 136 atoms): 349 to 1,320 s each on 16 vCPUs (AMD EPYC, Intel Xeon).", "optB88-vdW single point on a slab in our DFT code, with a search for lower electronic states, 2 runs (132 to 136 atoms): 102 to 168 s each on 16 vCPUs (AMD EPYC).", "RPBE single point on a slab in our DFT code, with a search for lower electronic states, 2 runs (132 to 136 atoms): 103 to 121 s each on 16 vCPUs (AMD EPYC).", "rev-vdW-DF2 single point on a slab in our DFT code, with a search for lower electronic states, 2 runs (132 to 136 atoms): 83 to 1,546 s each on 16 vCPUs (AMD EPYC, Intel Xeon).", "rev-vdW-DF2 force constants of an adsorbate by finite differences in our DFT code (136 atoms): 1,595 s on 16 vCPUs (Intel Xeon)."]}